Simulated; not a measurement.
{"formula": "LaPd2Au2Zn", "space_group": "Cmmm", "property": "plasma frequency and Fermi velocity", "method": {"name": "r²SCAN", "program": "The DFT code and BoltzTraP2 26.3.1", "known_error": "In our tests on 28 metals, its plasma frequencies missed the measured ones by 13% in the median and were mostly too high, most of all in the magnets Fe and FeSn, at 1.7 and 2.6 times the measured."}, "notes": ["BoltzTraP2 interpolated the bands from 2031 irreducible k-points. The sums over the Fermi surface are at 300 K, without spin–orbit coupling. The plasma frequency is Drude's, unscreened. All electrons are taken to have one mean free path λ, which isn't calculated. Correlations that make electrons heavier are left out."], "structure": {"cell": {"a": 5.653, "b": 9.094, "c": 4.477}, "sites": [["La", "2a", 0, 0, 0], ["Pd", "4f", 0.25, 0.25, 0.5], ["Au", "4i", 0, 0.3395, 0], ["Zn", "2c", 0.5, 0, 0.5]], "relaxed_in": "r²SCAN", "starting_structure": "a calculated one from the Open Quantum Materials Database"}, "values": {"plasma_frequency_eV": 4.95, "rms_fermi_velocity_1e5_m_per_s": 6.61, "resistivity_times_mean_free_path_1e-16_ohm_m2": 14.1, "lowest_plasma_frequency_eV": 3.5, "highest_plasma_frequency_eV": 6.29, "resistivity_times_mean_free_path_along_best_axis_1e-16_ohm_m2": 9.69, "resistivity_times_mean_free_path_along_worst_axis_1e-16_ohm_m2": 25.7}, "ground_state": {"method": "r²SCAN", "program": "dft", "energy_above_hull_meV_per_atom": 52, "magnetic_order": "none"}, "notes_on_the_results": {"notes": ["The plasma frequency is 6.29 eV along c, 4.64 along b and 3.50 along a, with a root mean square of 4.95. On their own k-mesh, these sums have 0.41 states per eV and atom at the Fermi level.", "The resistivity times λ is 9.69 × 10⁻¹⁶ Ω m² along c, 14.1 along b and 25.7 along a, with a harmonic mean of 14.1."]}, "run_times": {"this_property": ["r²SCAN single point with band energies (6 atoms, 360 k-points, bands at 120 k-points): 10 s on 4 vCPUs (AMD EPYC).", "r²SCAN single point with band energies, 7 runs (6 atoms, 360 k-points): from 9 s (bands at 1,015 k-points) to 14 s (bands at 1,016 k-points) on 16 vCPUs (AMD EPYC), summing to 79 s.", "BoltzTraP2, band interpolation and Boltzmann transport, 4 runs (6 atoms, 4 bands): from 6 s (120 irreducible k-points) to 24 s (2,031 irreducible k-points) on 4 vCPUs (AMD EPYC), summing to 44 s.", "Together these used 25 vCPU-minutes."]}}